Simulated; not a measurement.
{"formula": "LaNbAsO", "space_group": "P4/nmm", "property": "plasma frequency and Fermi velocity", "method": {"name": "r²SCAN", "program": "The DFT code and BoltzTraP2 26.3.1", "known_error": "In our tests on 28 metals, its plasma frequencies missed the measured ones by 13% in the median and were mostly too high, most of all in the magnets Fe and FeSn, at 1.7 and 2.6 times the measured."}, "notes": ["BoltzTraP2 interpolated the bands from 3180 irreducible k-points. The sums over the Fermi surface are at 300 K, without spin–orbit coupling. The plasma frequency is Drude's, unscreened. All electrons are taken to have one mean free path λ, which isn't calculated. Correlations that make electrons heavier are left out.", "These are the figures of the magnetic order that is given, and can change much with that order."], "caution": "The crystal's structure or ground state is in some doubt; see the notes after the results.", "structure": {"origin_choice": 2, "cell": {"a": 4.059, "c": 9.536}, "sites": [["La", "2c", 0.25, 0.25, 0.371], ["Nb", "2a", 0.75, 0.25, 0], ["As", "2c", 0.25, 0.25, 0.8172], ["O", "2b", 0.75, 0.25, 0.5]], "relaxed_in": "r²SCAN", "starting_structure": "a calculated one from the Open Quantum Materials Database"}, "values": {"plasma_frequency_eV": 2.94, "rms_fermi_velocity_1e5_m_per_s": 4.78, "resistivity_times_mean_free_path_1e-16_ohm_m2": 31.5, "lowest_plasma_frequency_eV": 0.25, "highest_plasma_frequency_eV": 3.6, "resistivity_times_mean_free_path_along_best_axis_1e-16_ohm_m2": 21.2, "resistivity_times_mean_free_path_along_worst_axis_1e-16_ohm_m2": null}, "ground_state": {"method": "r²SCAN", "program": "dft", "energy_above_hull_meV_per_atom": 2, "magnetic_order": "antiferromagnetic", "kind_of_order_is_decided_in_this_method": false}, "notes_on_the_results": {"notes": ["The plasma frequency is 3.60 eV in the ab plane and 0.25 along c, with a root mean square of 2.94. On their own k-mesh, these sums have 0.28 states per eV and atom at the Fermi level.", "The resistivity times λ is 21.2 × 10⁻¹⁶ Ω m² in the ab plane and 1700 along c, with a harmonic mean of 31.5. A product of over 999 isn't given as a value, since it is only rough, and the k-mesh's noise can make it far too low.", "The remaining notes are on the crystal's structure and ground state.", "The magnetic order is undecided, since the lowest states are too close to rank with confidence. DFT often gives a metal weak moments that the real one lacks, so this one's may not be real."]}, "run_times": {"this_property": ["r²SCAN single point with band energies, 17 runs (16 atoms, 288 k-points, spin-polarised): from 20 s (bands at 40 k-points) to 99 s (bands at 320 k-points) on 16 vCPUs (AMD EPYC), summing to 19 min.", "BoltzTraP2, band interpolation and Boltzmann transport, 5 runs (16 atoms, 16 bands): from 6 s (200 irreducible k-points) to 14 s (1,156 irreducible k-points) on 4 vCPUs (Intel Xeon), summing to 43 s.", "BoltzTraP2, band interpolation and Boltzmann transport (16 atoms, 16 bands, 3,180 irreducible k-points): 88 s on 32 vCPUs (Intel Xeon).", "Together these used 6.0 vCPU-hours."]}}